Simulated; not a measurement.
{"title": "Selective deposition: Si(OH)(OtBu)₃ [tris(tert-butoxy)(hydroxy)silane] on a layer of the inhibitor aniline on bare Mo(110)", "layer": {"each_molecule_binds_by": "aniline → C₆H₆N* + ½ H₂", "molecules_in_the_full_cell": 4, "molecules_per_nm2": 2.6, "note": "The layer is taken as given here, whether or not it would form and last at a process's temperature."}, "notation": "A star marks what is bound to the surface, and an inhibitor's group is written as its formula in square brackets.", "series": [{"series": "Selective deposition: Si(OH)(OtBu)₃ [tris(tert-butoxy)(hydroxy)silane] on a layer of aniline on each surface", "what_changes": "the surface"}, {"series": "Selective deposition: each precursor on a layer of aniline on bare Mo(110)", "what_changes": "the precursor"}, {"series": "Selective deposition: Si(OH)(OtBu)₃ [tris(tert-butoxy)(hydroxy)silane] on a layer of each inhibitor on bare Mo(110)", "what_changes": "the inhibitor"}], "method": {"slab": "The slab was cut from the bulk crystal, with 4 atomic layers. The lowest 2 are held at the bulk's places. Its pattern was then repeated in a wider cell. Learned potentials proposed the layer's packing. For this record DFT relaxed all but the 44 held atoms of the slab's 140 (Mo₈₈C₂₄H₂₄N₄), in a periodic cell of 12.96 by 13.34 Å at 117° (1.54 nm²) that is 30 Å high. Those atoms and that height are the full layer's.", "dft": "Plane-wave PAW DFT, with a cutoff of 540 eV (around which the plane waves fade out), a 2×2 mesh of k-points shifted from Γ by 0.5 and 0.5 of a step, Gaussian smearing of 0.2 eV and a dipole correction. Each gas is one molecule in a box, at the same cutoff. Structures were converged on r²SCAN+rVV10's own forces, to 0.05 eV/Å, or at worst 0.1, unless a doubt says otherwise, by our optimiser, in which a learned potential only chooses the next point. Each energy is then a single point with a search for lower electronic states, magnetic ones included. The values in optB88-vdW and rev-vdW-DF2 are such single points on r²SCAN+rVV10's structures, and not those methods' own minima or saddles.", "search": "The structures were proposed by the potential PET-MAD (PET-MAD-S 1.6, learned from r²SCAN without spin), with D3(BJ) added. For binding, the whole precursor was dropped on the layer from up to 30 starts, and the lowest were briefly annealed with the layer. A reaction's own start counts as bound too, unless the potential's way in to it has a hump that would hinder it. A lower start behind such a hump is noted, or listed as a reaction if it binds by over 1.8 eV. Each search's energies count from the lowest, in DFT, of a few forms of the layer alone, among them any lower one that it had itself made. These reactions were searched, unless a note says otherwise: the sort that is fastest on the clean face and up to two others, at the roomiest places that the layer leaves, and the likeliest of a few sorts of attack on the inhibitor. For each, the precursor was lowered into the layer from up to 30 starts, held with its bonds half made, and annealed. The lowest structures were climbed to saddles, or scanned along those bonds. Where the top was low, the precursor was also drawn back out by stages, to look for a higher point on its way in. DFT then converged the best path's top and its products, but didn't follow the path between them. A saddle has a negative curvature in DFT along the reacting bonds, and may have soft unstable motions besides. Where none was reached, the top is a structure that springs held, without the springs' energy, which can lie above or below the true saddle. Where the way in has a top too, the values are for the one whose free energy at 500 K is estimated to be higher, and each rate takes whichever is higher by its own method and temperature. A second learned potential also annealed some of the best structures, and its structure is used where DFT found that clearly lower. A lower pose or path, or another reaction altogether, may exist.", "states": "All of these are r²SCAN+rVV10's, unless a key names another method. An atom's number is its place in the cell, and a bonded neighbour is any atom within about 1.3 times the sum of the covalent radii, which at a saddle can be a mere contact. Energies count from the surface before the step, with any arriving gas far away. The dipole is the whole cell's, and is positive where its positive end is on top. The room above a site is the mean distance to the inhibitors' nearest heavy atom from points 1.5, 3 and 4.5 Å above it, each counted up to 6 Å. Positions are those of the precursor and the atoms that hold it, with the vacuum along +z.", "rates": "Rates are by transition-state theory, from each named method's energies on r²SCAN+rVV10's structures, with a value for each temperature. The spread is the range of the methods' logarithms. rev-vdW-DF2 and optB88-vdW are close kin, so their agreement shows little. Gases are ideal, with their translation, rigid rotation, symmetry number and spin. Estimated vibrations come from a rule of ours, which turns a gas's rigid motions into soft vibrations and is fitted to calculated ones, so their prefactors are only typical ones. On 919 calculated states, most of them outside that fit, it misses the free energy's thermal part by 12% on average (about 13-fold in a rate at 280 °C), and by far more with bulky ligands, so it's shifted to match a like calculated state where there is one. For a bulky precursor that is bonded or reacting on an insulator's layer, that shift instead comes from fits of ours to how tightly its structure is held, made on about 4,000 calculated states. With each face left out in turn, they miss those states' thermal part by 5% on average (about threefold in a rate at 250 °C). They're less sure in the most crowded states, and at a top that is no saddle. On a conductor's layer the same fits are used, and are less sure, since they were made on insulators. They're corrected there by half of their mean miss on the clean face, for that precursor or else for others. Every site is taken to cover 0.2 nm², to match the calculated one, to ignore its neighbours and to trap each molecule that strikes it while it's empty. Desorption follows from that by detailed balance. “At once” marks a constant over kT/h, about 10¹³ s⁻¹, where this theory fails and no spread is given. A reaction's rate is how fast an unreacted site is converted for good, if that were its only reaction. A product can fall back until its by-product leaves, or until a further step uses it up, which is assumed to take a second. Only the time that a site spends unreacted is counted, so a rate can exceed that step's. The rate includes the wait for a molecule, so it can't exceed the collisions, and methods that all reach that limit may still differ on the barrier. Tunnelling, other conformers and a weakly bound molecule's free gliding are left out, so the spread isn't the whole error. These are single steps on an ideal face, and not rates of growth."}, "known_errors": ["This method's transition states missed our check against measurements: r²SCAN+rVV10 put 18 of 19, mostly of small molecules on silicon and metals, lower against the gas than experiments do, and was off by 0.38 eV on average (76% of their mean size, or 3.7 decades in a rate at 250 °C), and rev-vdW-DF2 by 0.30 eV (59%). A second check judged r²SCAN+rVV10's mean errors by pass marks that we fixed beforehand. Its measurements are mostly of small molecules, and its desorptions mostly of weakly bound ones, near 200 K. The 55 free-energy barriers to desorption from metals were 22% off, mostly too high, which passes, but is no better than guessing one value for all (rev-vdW-DF2 was 30% off, mostly too low, and misses). Without Au and Ag r²SCAN+rVV10's error is 32%, which would miss. The 31 on bare oxides and graphite were 18% off, which passes (rev-vdW-DF2 was 29% off, and misses). The 20 prefactors of desorption were 1.5 decades off, mostly too high, which only just passes, but is no better than guessing one value for all. The 16 free-energy barriers to a first reaction on metals were 26% off, mostly too low, which misses (rev-vdW-DF2 was 26% off, mostly too low, and misses). The 14 free-energy barriers to a layer's decomposition on metals were 51% off, mostly too high, which misses, and is no better than guessing one value for all (rev-vdW-DF2 was 50% off, and misses). The worst was four times too high, in a perfect layer that left its fragments no free site, and 3 more layers gave no value. The 10 chances that a precursor reacts at a collision were 4.2 decades off, too high in 8, which misses, and is no better than guessing one value for all (rev-vdW-DF2 was 4.0 decades off, too high in 8, and misses). About half of those references are our estimates from the dose that saturates a face, whereas the calculation is for its best site. The 12 chances that H₂ or CH₄ reacts at a collision with a metal were 1.6 decades off, too high in 12, which passes (rev-vdW-DF2 was 1.0 decades off, too high in 10, and passes). The 43 full layers' densities were 27% off, which misses. On metals the outcome was right for 42 of 43 molecules that react on heating, and 18 of 27 that leave whole, which misses. Another 5 of its slowest cases hadn't ended. No rate was checked for a precursor of Mo, Ru or Hf, on a native oxide, or for any precursor on a layer.", "The layer is one packing in a small periodic cell, on an ideal slab, and a missing molecule repeats in every cell. A real layer has a range of gaps, and boundaries and dirt, and can spread aside to make room. A co-reactant can also change it, as by hydrolysing a silane's remaining ligands. So these numbers don't say whether a real film grows. No barrier in a layer has been checked against a measurement.", "Forty cases on layers were searched again, from another seed and with twice the effort. In r²SCAN+rVV10, 76 bound states moved by 0.06 eV on average (5% of the binding), and three were lower by 0.2 to 0.9 eV. 126 reactions' tops moved by 0.15 eV (13% of their mean distance from the gas's level): 12 were lower by 0.2 to 1.3 eV, and 14 higher by 0.2 to 1.0. So the fastest rate at 250 °C moved over a hundredfold on 17 of 75 faces. Both searches share their potentials and their rules for sites, and can miss the same path.", "Outside the rates, energies are electronic ones, extrapolated to no smearing, with no zero-point, thermal or entropy terms and no spin–orbit coupling. They hold for this slab and coverage, and the slab's size wasn't varied for this case.", "These are calculated steps on ideal slabs, and no forecast of whether or where a film grows, even where the methods agree. A rule that we built on such steps called 22 of 50 published cases of selective deposition rightly (44%), where always saying “no selectivity” gets 25."], "on_the_full_layer": {"the_layer_alone": {"room_above_the_roomiest_site_Å": 2.8, "work_function_eV": 3.11, "dipole_e_Å": 1.47}, "binding": {"value": {"quantity": "adsorption energy of the whole precursor, which is negative where it binds", "eV": {"r²SCAN+rVV10": -1.01, "optB88-vdW": -1.17, "rev-vdW-DF2": -0.84}, "agreement": "The slab's 3 methods with dispersion agree on the sign, and span 0.33 eV, or 33% of r²SCAN+rVV10's value."}, "held_by": "hydrogen bonding of its O to an inhibitor's H", "shortest_distances_Å": {"its O to an inhibitor's H": 2.18}, "height_of_its_Si_above_the_undisturbed_layer's_highest_heavy_atom_Å": 3.9, "bader_charge_of_the_bound_molecule_e": -0.02}, "reactions": [{"sort": "scission of its Si–OH bond", "equation": "Si(OH)(OtBu)₃ → Si(OtBu)₃* + OH*, where the product has changes beyond this equation (1 Si–H bond formed with the surface's H)", "outcome": "DFT converged a saddle.", "doubts": ["Some of these results are doubtful; see the notes after them."], "values": [{"quantity": "energy of the saddle, from the layer and the gas apart", "eV": {"r²SCAN+rVV10": 2.33, "optB88-vdW": 2.23, "rev-vdW-DF2": 2.41}, "agreement": "The slab's 3 methods with dispersion agree on the sign, and span 0.18 eV, or 8% of r²SCAN+rVV10's value."}, {"quantity": "barrier, from the bound precursor to the saddle", "eV": {"r²SCAN+rVV10": 3.33, "optB88-vdW": 3.4, "rev-vdW-DF2": 3.25}, "agreement": "The slab's 3 methods with dispersion span 0.15 eV, or 5% of r²SCAN+rVV10's value."}, {"quantity": "that top less the same reaction's on the clean face, each from its own reactants apart, in its own cell and at its own best site, which needn't be the same one", "eV": {"r²SCAN+rVV10": 4.23, "optB88-vdW": 3.94, "rev-vdW-DF2": 3.99}, "agreement": "The slab's 3 methods with dispersion agree on the sign, and span 0.29 eV, or 7% of r²SCAN+rVV10's value."}, {"quantity": "reaction energy with all the products on the surface, from the layer and the gas apart", "eV": {"r²SCAN+rVV10": 0.51, "optB88-vdW": 0.47, "rev-vdW-DF2": 0.7}, "agreement": "The slab's 3 methods with dispersion agree on the sign, and span 0.23 eV, or 45% of r²SCAN+rVV10's value."}], "states": [{"state": "the reaction's top", "energy_eV": 2.33, "lengths_Å": {"Si141–O142": 2.28, "Si141–Mo68": 4.71, "O142–Mo87": 2.41}, "height_of_its_Si_above_the_undisturbed_layer's_highest_heavy_atom_Å": 2.0, "bonded_neighbours_Å": {"Mo68": "N89 2.27, 10 Mo at 2.61 to 3.17", "Mo87": "O142 2.41, 10 Mo at 2.58 to 3.23", "Si141": "O176 1.63, O148 1.63, O162 1.64, O142 2.28", "O142": "H143 0.97, Mo86 2.28, Mo87 2.41, Si141 2.28"}, "bader_charges_e": {"Mo68": 0.25, "Mo87": 0.18, "Si141": 2.92, "O142": -1.24}, "work_function_eV": 2.45, "dipole_e_Å": 2.02}, {"state": "the products on the surface", "energy_eV": 0.51, "lengths_Å": {"Si141–O142": 3.74, "Si141–Mo68": 4.74, "O142–Mo87": 2.16}, "height_of_its_Si_above_the_undisturbed_layer's_highest_heavy_atom_Å": 2.6, "bonded_neighbours_Å": {"Mo68": "N89 2.27, O142 2.38, 10 Mo at 2.62 to 3.24", "Mo87": "O142 2.16, 10 Mo at 2.60 to 3.18", "Si141": "H137 1.48, O176 1.62, O162 1.63, O148 1.64", "O142": "H143 0.97, Mo86 2.10, Mo87 2.16, Mo68 2.38"}, "bader_charges_e": {"Mo68": 0.42, "Mo87": 0.25, "Si141": 3.21, "O142": -1.24}, "work_function_eV": 2.62, "dipole_e_Å": 1.88}], "notes_on_the_results": {"doubts": ["Its saddle wasn't followed down to the reactants and the products.", "Its product is a neutral SiC₁₂H₂₈O₃ with no bond to the face or the layer, which could desorb. That wasn't calculated, so its rate isn't that of anything's staying, and leaves out any escape before that product falls back.", "The search moved inhibitors by up to 1.7 Å across the face, and the energies include that. No barrier to those moves was calculated, so the layer may block more than this shows.", "Bonds that the equation doesn't show have changed in the products on the surface (H137–Si141 formed, and C131–H137 parted), and its energy includes that."]}}, {"sort": "scission of its Si–OtBu bond", "equation": "Si(OH)(OtBu)₃ → Si(OH)(OtBu)₂* + OtBu*"}, {"sort": "an attack at the N that anchors the inhibitor, with a ligand going to the face's Mo", "equation": "[C₆H₆N]* + Si(OH)(OtBu)₃ → OH* + [C₆H₆N]Si(OtBu)₃*", "outcome": "DFT converged a saddle, which in the learned potential leads from the whole precursor to the products. On the way in between the inhibitors, the potential found no hump that lay above both its own top of the reaction and a level 1.1 eV under the gas.", "values": [{"quantity": "energy of the saddle, from the layer and the gas apart", "eV": {"r²SCAN+rVV10": 1.56, "optB88-vdW": 1.37, "rev-vdW-DF2": 1.71}, "agreement": "The slab's 3 methods with dispersion agree on the sign, and span 0.34 eV, or 22% of r²SCAN+rVV10's value."}, {"quantity": "barrier, from the bound precursor to the saddle", "eV": {"r²SCAN+rVV10": 2.56, "optB88-vdW": 2.55, "rev-vdW-DF2": 2.56}, "agreement": "The slab's 3 methods with dispersion span 0.01 eV, or 0% of r²SCAN+rVV10's value."}, {"quantity": "reaction energy with all the products on the surface, from the layer and the gas apart", "eV": {"r²SCAN+rVV10": 0.19, "optB88-vdW": -0.33, "rev-vdW-DF2": 0.27}, "agreement": "The slab's 3 methods with dispersion disagree on the sign, and span 0.60 eV, or 316% of r²SCAN+rVV10's value."}], "states": [{"state": "the reaction's top", "energy_eV": 1.56, "lengths_Å": {"Si141–N102": 1.92, "Si141–O142": 2.2, "O142–Mo87": 2.29}, "height_of_its_Si_above_the_undisturbed_layer's_highest_heavy_atom_Å": 1.7, "bonded_neighbours_Å": {"Mo87": "O142 2.29, 10 Mo at 2.62 to 3.28", "N102": "H109 1.02, C103 1.42, Si141 1.92, Mo67 2.38", "Si141": "O148 1.65, O176 1.66, O162 1.66, O142 2.20, N102 1.92", "O142": "H143 0.96, Si141 2.20, Mo87 2.29"}, "bader_charges_e": {"Mo87": 0.29, "N102": -1.39, "Si141": 3.25, "O142": -1.25}, "work_function_eV": 2.95, "dipole_e_Å": 1.59}, {"state": "the products on the surface", "energy_eV": 0.19, "lengths_Å": {"Si141–N102": 1.74, "Si141–O142": 5.88, "O142–Mo87": 2.22}, "height_of_its_Si_above_the_undisturbed_layer's_highest_heavy_atom_Å": 2.6, "bonded_neighbours_Å": {"Mo87": "O142 2.22, 10 Mo at 2.61 to 3.19", "N102": "H109 1.01, C103 1.40, Si141 1.74", "Si141": "O176 1.61, O162 1.62, O148 1.63, N102 1.74", "O142": "H143 0.97, Mo86 2.11, Mo87 2.22, Mo68 2.23"}, "bader_charges_e": {"Mo87": 0.27, "N102": -1.56, "Si141": 3.3, "O142": -1.26}, "work_function_eV": 2.68, "dipole_e_Å": 1.83}], "positions_Å": {"the reaction's top": "Mo67 6.21 6.48 12.67; Mo87 6.47 9.14 12.81; N102 6.74 6.23 14.98; C103 6.74 4.82 14.83; H109 7.72 6.50 14.88; Si141 6.37 7.15 16.62; O142 6.47 8.68 15.05; H143 6.42 9.48 15.59; C144 10.09 6.72 18.07; C145 8.78 7.50 18.17; C146 8.17 7.25 19.54; C147 9.04 8.99 17.98; O148 7.94 6.99 17.11; H149 10.75 6.99 18.91; H150 10.61 6.95 17.14; H151 9.90 5.65 18.12; H152 8.03 6.18 19.70; H153 8.83 7.63 20.32; H154 7.21 7.76 19.62; H155 8.09 9.54 17.94; H156 9.62 9.38 18.82; H157 9.59 9.18 17.06; C158 5.05 9.22 19.61; C159 4.72 9.09 18.12; C160 3.42 8.31 17.95; C161 4.58 10.49 17.54; O162 5.85 8.47 17.48; H163 5.12 8.24 20.08; H164 6.00 9.74 19.74; H165 4.27 9.79 20.12; H166 3.13 8.24 16.91; H167 2.62 8.83 18.49; H168 3.50 7.31 18.35; H169 3.77 11.04 18.04; H170 4.34 10.45 16.47; H171 5.50 11.06 17.67; C172 6.45 4.00 18.08; C173 5.24 4.92 18.16; C174 3.95 4.16 17.84; C175 5.10 5.48 19.58; O176 5.35 5.98 17.20; H177 6.51 3.51 17.11; H178 7.37 4.57 18.23; H179 6.39 3.23 18.85; H180 3.11 4.85 17.81; H181 4.03 3.65 16.88; H182 3.76 3.41 18.61; H183 5.93 6.13 19.83; H184 5.08 4.65 20.29; H185 4.17 6.04 19.70"}}], "not_searched": ["The clean face's reaction Si(OH)(OtBu)₃ → C₁₂H₂₇O₄Si* + H*, by O–H scission wasn't searched here."], "rates": {"celsius": [150, 250, 350], "gas_pressure_Pa": 10, "log10_collisions_with_a_site_per_second": [4.2, 4.2, 4.1], "the_whole_molecule": {"vibrations": "estimated", "entropy_of_adsorption_J_per_mol_K_at_250_C_and_1_bar": -225, "desorption": {"log10_prefactor_per_second_at_250_C": 19.7, "arrhenius_activation_energy_eV_at_250_C": {"r²SCAN+rVV10": 0.89, "rev-vdW-DF2": 0.73, "optB88-vdW": 1.06}, "log10_rate_constant_per_second": {"r²SCAN+rVV10": [9.0, 11.1, 12.4], "rev-vdW-DF2": [11.0, 12.7, "at once"], "optB88-vdW": [7.0, 9.5, 11.1], "spread": [4.0, 3.2, null]}}, "log10_share_of_sites_taken_if_it_did_not_react": {"r²SCAN+rVV10": [-4.8, -6.9, -8.3], "rev-vdW-DF2": [-6.8, -8.5, -9.7], "optB88-vdW": [-2.8, -5.3, -7.0], "spread": [4.0, 3.2, 2.7]}}, "reactions": [{"equation": "Si(OH)(OtBu)₃ → Si(OtBu)₃* + OH*, where the product has changes beyond this equation (1 Si–H bond formed with the surface's H)", "vibrations": "estimated", "over_its_transition_state_from_the_bound_molecule": {"log10_prefactor_per_second_at_250_C": 10.9, "log10_rate_constant_per_second": {"r²SCAN+rVV10": [-27.6, -20.2, -15.2], "rev-vdW-DF2": [-26.5, -19.4, -14.5], "optB88-vdW": [-28.3, -20.8, -15.7], "spread": [1.8, 1.4, 1.2]}}, "log10_rate_per_site_per_second_if_it_were_the_only_reaction": {"r²SCAN+rVV10": [-32.4, -27.1, -23.5], "rev-vdW-DF2": [-33.3, -27.9, -24.2], "optB88-vdW": [-31.1, -26.1, -22.7], "spread": [2.2, 1.8, 1.5]}}, {"equation": "Si(OH)(OtBu)₃ → Si(OH)(OtBu)₂* + OtBu*"}, {"equation": "[C₆H₆N]* + Si(OH)(OtBu)₃ → OH* + [C₆H₆N]Si(OtBu)₃*, where the inhibitor's group is in square brackets", "vibrations": "estimated", "over_its_transition_state_from_the_bound_molecule": {"log10_prefactor_per_second_at_250_C": 10.4, "arrhenius_activation_energy_eV_at_250_C": {"r²SCAN+rVV10": 2.48, "rev-vdW-DF2": 2.47, "optB88-vdW": 2.46}, "log10_rate_constant_per_second": {"r²SCAN+rVV10": [-19.1, -13.5, -9.7], "rev-vdW-DF2": [-19.0, -13.4, -9.6], "optB88-vdW": [-18.9, -13.3, -9.5], "spread": [0.2, 0.2, 0.2]}}, "log10_reverse_rate_constant_per_second": {"r²SCAN+rVV10": [-5.7, -2.6, -0.5], "rev-vdW-DF2": [-6.6, -3.3, -1.1], "optB88-vdW": [-9.7, -5.8, -3.2], "spread": [4.0, 3.2, 2.7]}, "log10_chance_that_a_colliding_molecule_reacts_before_it_leaves": {"r²SCAN+rVV10": [-28.2, -24.6, -22.2], "rev-vdW-DF2": [-30.0, -26.1, -23.4], "optB88-vdW": [-26.0, -22.8, -20.6], "spread": [4.0, 3.3, 2.8]}, "log10_rate_per_site_per_second_if_it_were_the_only_reaction": {"r²SCAN+rVV10": [-24.0, -20.4, -18.1], "rev-vdW-DF2": [-25.8, -21.9, -19.3], "optB88-vdW": [-21.8, -18.6, -16.5], "spread": [4.0, 3.3, 2.8]}}]}}, "on_the_layer_with_one_molecule_missing": {"the_layer_alone": {"room_above_the_roomiest_site_Å": 3.7, "work_function_eV": 3.27, "dipole_e_Å": 1.34}, "binding": {"value": {"quantity": "adsorption energy of the whole precursor, which is negative where it binds", "eV": {"r²SCAN+rVV10": -1.45, "optB88-vdW": -1.58, "rev-vdW-DF2": -1.23}, "agreement": "The slab's 3 methods with dispersion agree on the sign, and span 0.35 eV, or 24% of r²SCAN+rVV10's value."}, "held_by": "hydrogen bonding of its O to an inhibitor's H", "shortest_distances_Å": {"its O to an inhibitor's H": 2.2}, "height_of_its_Si_above_the_undisturbed_layer's_highest_heavy_atom_Å": 1.8, "bader_charge_of_the_bound_molecule_e": -0.15}, "reactions": [{"sort": "scission of its Si–OH bond", "equation": "Si(OH)(OtBu)₃ → Si(OtBu)₃* + OH*"}, {"sort": "scission of its Si–OtBu bond", "equation": "Si(OH)(OtBu)₃ → Si(OH)(OtBu)₂* + OtBu*", "outcome": "DFT converged a saddle, which in the learned potential leads from the whole precursor to the products. On the way in between the inhibitors, the potential found no hump that lay above both its own top of the reaction and a level 1.1 eV under the gas.", "values": [{"quantity": "energy of the saddle, from the layer and the gas apart", "eV": {"r²SCAN+rVV10": 1.13, "optB88-vdW": 1.28, "rev-vdW-DF2": 1.42}, "agreement": "The slab's 3 methods with dispersion agree on the sign, and span 0.29 eV, or 26% of r²SCAN+rVV10's value."}, {"quantity": "barrier, from the bound precursor to the saddle", "eV": {"r²SCAN+rVV10": 2.58, "optB88-vdW": 2.86, "rev-vdW-DF2": 2.65}, "agreement": "The slab's 3 methods with dispersion span 0.28 eV, or 11% of r²SCAN+rVV10's value."}, {"quantity": "that top less the same reaction's on the clean face, each from its own reactants apart, in its own cell and at its own best site, which needn't be the same one", "eV": {"r²SCAN+rVV10": 2.81, "optB88-vdW": 2.79, "rev-vdW-DF2": 2.82}, "agreement": "The slab's 3 methods with dispersion agree on the sign, and span 0.03 eV, or 1% of r²SCAN+rVV10's value."}, {"quantity": "reaction energy with all the products on the surface, from the layer and the gas apart", "eV": {"r²SCAN+rVV10": -0.05, "optB88-vdW": 0.1, "rev-vdW-DF2": 0.3}, "agreement": "The slab's 3 methods with dispersion disagree on the sign, and span 0.35 eV, about a value near zero."}], "states": [{"state": "the reaction's top", "energy_eV": 1.13, "lengths_Å": {"Si128–O135": 2.44, "Si128–Mo82": 2.69, "O135–Mo82": 2.12}, "height_of_its_Si_above_the_undisturbed_layer's_highest_heavy_atom_Å": 0.3, "bonded_neighbours_Å": {"Mo82": "O135 2.12, 9 Mo at 2.58 to 3.31, Si128 2.69", "Si128": "O149 1.66, O163 1.67, O129 1.78, Mo82 2.69", "O135": "C132 1.41, Mo82 2.12"}, "bader_charges_e": {"Mo82": 0.42, "Si128": 2.16, "O135": -1.18}, "work_function_eV": 2.77, "dipole_e_Å": 1.76}, {"state": "the products on the surface", "energy_eV": -0.05, "lengths_Å": {"Si128–O135": 4.52, "Si128–Mo82": 2.72, "O135–Mo82": 3.29}, "height_of_its_Si_above_the_undisturbed_layer's_highest_heavy_atom_Å": 0.2, "bonded_neighbours_Å": {"Mo82": "10 Mo at 2.59 to 3.34, Si128 2.72", "Si128": "O163 1.66, O149 1.70, O129 1.79, Mo82 2.72, Mo83 3.13", "O135": "C132 1.49, Mo76 2.22, Mo77 2.26, Mo81 2.27"}, "bader_charges_e": {"Mo82": 0.07, "Si128": 1.98, "O135": -1.16}, "work_function_eV": 2.8, "dipole_e_Å": 1.73}]}, {"sort": "an attack at the N that anchors the inhibitor, with a ligand going to the face's Mo", "equation": "[C₆H₆N]* + Si(OH)(OtBu)₃ → OH* + [C₆H₆N]Si(OtBu)₃*", "outcome": "DFT converged a saddle, which in the learned potential leads from the whole precursor to the products. On the way in between the inhibitors, the potential found no hump that lay above both its own top of the reaction and a level 1.1 eV under the gas.", "values": [{"quantity": "energy of the saddle, from the layer and the gas apart", "eV": {"r²SCAN+rVV10": 0.02, "optB88-vdW": -0.13, "rev-vdW-DF2": 0.22}, "agreement": "The slab's 3 methods with dispersion disagree on the sign, and span 0.35 eV."}, {"quantity": "barrier, from the bound precursor to the saddle", "eV": {"r²SCAN+rVV10": 1.48, "optB88-vdW": 1.45, "rev-vdW-DF2": 1.46}, "agreement": "The slab's 3 methods with dispersion span 0.03 eV, or 2% of r²SCAN+rVV10's value."}, {"quantity": "reaction energy with all the products on the surface, from the layer and the gas apart", "eV": {"r²SCAN+rVV10": -1.18, "optB88-vdW": -1.35, "rev-vdW-DF2": -0.99}, "agreement": "The slab's 3 methods with dispersion agree on the sign, and span 0.36 eV, or 31% of r²SCAN+rVV10's value."}], "states": [{"state": "the reaction's top", "energy_eV": 0.02, "lengths_Å": {"Si128–N102": 1.88, "Si128–O129": 2.1, "O129–Mo87": 2.11}, "height_of_its_Si_above_the_undisturbed_layer's_highest_heavy_atom_Å": 1.5, "bonded_neighbours_Å": {"Mo87": "O129 2.11, 10 Mo at 2.67 to 3.35", "N102": "H109 1.03, C103 1.43, Si128 1.88, Mo67 2.31", "Si128": "O135 1.63, O163 1.66, O149 1.67, O129 2.10, N102 1.88", "O129": "H130 0.96, Si128 2.10, Mo87 2.11"}, "bader_charges_e": {"Mo87": 0.31, "N102": -1.41, "Si128": 3.29, "O129": -1.28}, "work_function_eV": 3.13, "dipole_e_Å": 1.45}, {"state": "the products on the surface", "energy_eV": -1.18, "lengths_Å": {"Si128–N102": 1.76, "Si128–O129": 3.61, "O129–Mo87": 2.21}, "height_of_its_Si_above_the_undisturbed_layer's_highest_heavy_atom_Å": 1.9, "bonded_neighbours_Å": {"Mo87": "O129 2.21, 10 Mo at 2.64 to 3.23", "N102": "H109 1.03, C103 1.44, Si128 1.76", "Si128": "O163 1.62, O149 1.62, O135 1.65, N102 1.76", "O129": "H130 0.98, Mo82 2.15, Mo87 2.21, Mo83 2.26"}, "bader_charges_e": {"Mo87": 0.2, "N102": -1.54, "Si128": 3.29, "O129": -1.29}, "work_function_eV": 2.57, "dipole_e_Å": 1.92}], "positions_Å": {"the reaction's top": "Mo67 6.20 6.46 12.63; Mo87 6.56 9.10 12.80; N102 6.67 6.25 14.88; C103 6.70 4.83 14.79; H109 7.63 6.53 14.64; Si128 6.59 7.32 16.43; O129 6.79 8.70 14.86; H130 6.51 9.48 15.35; C131 10.50 7.45 16.51; C132 9.29 8.11 17.16; C133 9.46 8.13 18.68; C134 9.12 9.53 16.63; O135 8.17 7.28 16.86; H136 11.42 8.01 16.73; H137 10.37 7.40 15.42; H138 10.62 6.43 16.89; H139 10.35 8.70 18.96; H140 8.59 8.60 19.15; H141 9.56 7.12 19.05; H142 8.23 10.00 17.05; H143 9.99 10.14 16.91; H144 9.04 9.53 15.54; C145 5.80 9.28 19.33; C146 4.96 9.12 18.07; C147 3.77 8.19 18.29; C148 4.45 10.50 17.65; O149 5.80 8.67 17.00; H150 6.26 8.34 19.62; H151 6.59 10.01 19.16; H152 5.18 9.64 20.16; H153 4.09 7.20 18.60; H154 3.20 8.09 17.37; H155 3.11 8.61 19.06; H156 3.85 10.94 18.44; H157 3.84 10.42 16.75; H158 5.30 11.16 17.45; C159 7.26 4.25 17.97; C160 6.08 5.15 18.34; C161 4.81 4.31 18.42; C162 6.36 5.80 19.69; O163 5.84 6.15 17.34; H164 7.05 3.66 17.08; H165 8.16 4.85 17.80; H166 7.47 3.56 18.80; H167 4.62 3.82 17.46; H168 4.90 3.54 19.18; H169 3.95 4.94 18.66; H170 5.52 6.40 20.02; H171 7.25 6.43 19.63; H172 6.54 5.03 20.44"}}], "not_searched": ["The clean face's reaction Si(OH)(OtBu)₃ → C₁₂H₂₇O₄Si* + H*, by O–H scission wasn't searched here."], "rates": {"celsius": [150, 250, 350], "gas_pressure_Pa": 10, "log10_collisions_with_a_site_per_second": [4.2, 4.2, 4.1], "the_whole_molecule": {"vibrations": "estimated", "entropy_of_adsorption_J_per_mol_K_at_250_C_and_1_bar": -225, "desorption": {"log10_prefactor_per_second_at_250_C": 19.7, "arrhenius_activation_energy_eV_at_250_C": {"r²SCAN+rVV10": 1.34, "rev-vdW-DF2": 1.12, "optB88-vdW": 1.47}, "log10_rate_constant_per_second": {"r²SCAN+rVV10": [3.7, 6.7, 8.8], "rev-vdW-DF2": [6.3, 8.9, 10.6], "optB88-vdW": [2.2, 5.5, 7.8], "spread": [4.1, 3.4, 2.8]}}, "log10_share_of_sites_taken_if_it_did_not_react": {"r²SCAN+rVV10": [-0.1, -2.6, -4.7], "rev-vdW-DF2": [-2.1, -4.7, -6.5], "optB88-vdW": [0.0, -1.4, -3.7], "spread": [2.1, 3.3, 2.8]}}, "reactions": [{"equation": "Si(OH)(OtBu)₃ → Si(OtBu)₃* + OH*"}, {"equation": "Si(OH)(OtBu)₃ → Si(OH)(OtBu)₂* + OtBu*", "note": "By r²SCAN+rVV10 at 250 °C its product mostly falls back, so its rate rests on the assumed further step, and would be higher if that is quicker, as when its parts move apart on the metal or one of them desorbs.", "vibrations": "estimated", "over_its_transition_state_from_the_bound_molecule": {"log10_prefactor_per_second_at_250_C": 9.4, "log10_rate_constant_per_second": {"r²SCAN+rVV10": [-20.4, -14.7, -10.8], "rev-vdW-DF2": [-21.2, -15.4, -11.4], "optB88-vdW": [-23.6, -17.3, -13.0], "spread": [3.2, 2.6, 2.2]}}, "log10_rate_per_site_per_second_if_it_were_the_only_reaction": {"r²SCAN+rVV10": [-20.5, -17.9, -17.9], "rev-vdW-DF2": [-23.3, -21.3, -20.7], "optB88-vdW": [-23.6, -19.4, -19.1], "spread": [3.1, 3.4, 2.8]}}, {"equation": "[C₆H₆N]* + Si(OH)(OtBu)₃ → OH* + [C₆H₆N]Si(OtBu)₃*, where the inhibitor's group is in square brackets", "note": "By r²SCAN+rVV10 at 350 °C its product mostly falls back, so its rate rests on the assumed further step, and would be higher if that is quicker.", "vibrations": "estimated", "over_its_transition_state_from_the_bound_molecule": {"log10_prefactor_per_second_at_250_C": 11.5, "arrhenius_activation_energy_eV_at_250_C": {"r²SCAN+rVV10": 1.38, "rev-vdW-DF2": 1.36, "optB88-vdW": 1.36}, "log10_rate_constant_per_second": {"r²SCAN+rVV10": [-5.0, -1.8, 0.3], "rev-vdW-DF2": [-4.7, -1.6, 0.5], "optB88-vdW": [-4.7, -1.6, 0.5], "spread": [0.3, 0.2, 0.2]}}, "log10_reverse_rate_constant_per_second": {"r²SCAN+rVV10": [-2.5, 0.2, 2.1], "rev-vdW-DF2": [-2.5, 0.2, 2.1], "optB88-vdW": [-2.7, 0.0, 1.9], "spread": [0.2, 0.2, 0.2]}, "log10_rate_of_first_reaching_its_product_per_site_per_second": {"r²SCAN+rVV10": [-5.1, -4.4, -4.4], "rev-vdW-DF2": [-6.8, -6.4, -6.0], "optB88-vdW": [-4.7, -3.0, -3.2], "spread": [2.1, 3.4, 2.8]}, "log10_rate_per_site_per_second_if_it_were_the_only_reaction": {"r²SCAN+rVV10": [-5.1, -4.9, -6.5], "rev-vdW-DF2": [-6.8, -6.8, -8.1], "optB88-vdW": [-4.7, -3.3, -5.1], "spread": [2.1, 3.5, 3.0]}}]}}, "run_times": ["annealing of the layer with the learned potential PET-MAD and D3(BJ), 2 runs (127 to 140 atoms): 355 to 423 s each on 16 vCPUs (AMD EPYC).", "search for the precursor's poses on the layer with the learned potential PET-MAD and D3(BJ), 2 runs (172 to 185 atoms): 849 to 1,237 s each on 16 vCPUs (AMD EPYC, Intel Xeon).", "search for the precursor's reaction in the layer with the learned potential PET-MAD and D3(BJ), 6 runs (172 to 185 atoms): 2,216 to 5,312 s each on 16 vCPUs (AMD EPYC, Intel Xeon).", "r²SCAN+rVV10 relaxation of a molecule in the DFT code, with the learned potential PET-MAD choosing the steps (45 atoms): 44 s on 16 vCPUs (AMD EPYC).", "r²SCAN+rVV10 single point of a molecule in the DFT code, with a search for lower electronic states (45 atoms): 35 s on 16 vCPUs (AMD EPYC).", "r²SCAN+rVV10 relaxation, with the learned potential PET-MAD choosing the steps, 18 runs (127 to 185 atoms): 128 to 1,940 s each on 16 vCPUs (AMD EPYC, Intel Xeon).", "anneals by molecular dynamics, and relaxations with a learned potential, and not DFT, 11 runs (172 to 185 atoms): 109 to 204 s each on one shared H100.", "r²SCAN+rVV10 single point, with a search for lower electronic states, 15 runs (127 to 185 atoms): 1,181 to 9,451 s each on 16 vCPUs (AMD EPYC, Intel Xeon).", "r²SCAN+rVV10 search for a saddle in the DFT code, with the learned potential PET-MAD choosing the steps, 9 runs (172 to 185 atoms): 487 to 5,070 s each on 16 vCPUs (AMD EPYC, Intel Xeon).", "r²SCAN+rVV10 held relaxation, with the learned potential PET-MAD choosing the steps (185 atoms): 1,972 s on 16 vCPUs (Intel Xeon).", "rev-vdW-DF2 single point, with a search for lower electronic states, 15 runs (127 to 185 atoms): 550 to 3,085 s each on 16 vCPUs (AMD EPYC, Intel Xeon).", "optB88-vdW single point, with a search for lower electronic states, 15 runs (127 to 185 atoms): 553 to 3,159 s each on 16 vCPUs (AMD EPYC, Intel Xeon).", "rev-vdW-DF2 single point of a molecule in the DFT code, with a search for lower electronic states (45 atoms): 49 s on 16 vCPUs (Intel Xeon).", "optB88-vdW single point of a molecule in the DFT code, with a search for lower electronic states (45 atoms): 41 s on 16 vCPUs (Intel Xeon)."]}